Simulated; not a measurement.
{"formula": "Ca2CuZn2Sb3", "space_group": "P6_3/mmc", "property": "orbital make-up of the electronic states", "method": {"name": "r²SCAN+rVV10, with Löwdin's projections of the states", "program": "our DFT code", "known_error": "In our tests on 61 crystals, our DFT code and VASP agreed within 0.05 eV on a centre and 1 point on a share nine times in ten, but another choice of orbitals often changes a share by 10 to 60% of itself, and typically moves a centre by 0.1 eV, or by 0.3 for an early metal's d and 0.7 for a metal's p."}, "notes": ["Our DFT code projects the states on free atoms' orbitals, made orthogonal by Löwdin's method, and our own script averages over energy, so counts and shares are approximate.", "A shell's centre is the mean energy of the middle 80% of its filled states, over all its element's atoms, and its marks are the means around their 10% and 90% points. Its count includes its share of the bonds, so a formally empty shell has one too.", "In our tests against measurement (in arXiv:1505.05245 and arXiv:2007.11150), r²SCAN put the d states of Zn and Cd 1.6 to 3.2 eV too high.", "Energies are from the Fermi level, and states are counted down to −12 eV, or −17 for Zn 3d, Sb 5s and Sb 5p. A shell may have gaps between its marks, so its centre is a mean and needn't be a level. Weight in a distant band can pull a mark far out, and the centre too.", "Densities of states are of both spins, and are converged to about 5%, except beside narrow peaks and in dips. Those at the Fermi level are averaged over about 0.1 eV, so beside a steep edge they take in its tail.", "The rest of the states lies in shells that aren't named, such as most elements' outer s, or in no orbital, as between the atoms. Most metals' empty p shells aren't projected on, so their neighbours' counts and shares take in part of that weight.", "The empty d shell of Ca is projected on for the shares, and not for the counts.", "The d shell of Ca is wide enough to take in part of the neighbours' states, so its weight at the Fermi level can be too high.", "These states are calculated without spin–orbit coupling, which would split Sb 5p."], "caution": "The crystal's structure or ground state is in some doubt; see the notes after the results.", "structure": {"cell": {"a": 4.424, "c": 22.916}, "sites": [["Ca", "4e", 0, 0, 0.1612], ["Cu", "2c", "1/3", "2/3", 0.25], ["Zn", "4f", "1/3", "2/3", 0.5428], ["Sb", "2d", "1/3", "2/3", 0.75], ["Sb", "4f", "1/3", "2/3", 0.078]], "relaxed_in": "r²SCAN+rVV10", "starting_structure": "a calculated one, made by putting other elements into a structure from the Materials Project or the Crystallography Open Database and relaxing it with the learned potential PET-OMat"}, "values": {"filled_shells": {"Cu 3d": {"electrons_per_atom": 9.8, "centre_eV": -3.4, "lower_mark_eV": -4.2, "upper_mark_eV": -2.4}, "Zn 3d": {"electrons_per_atom": 10.0, "centre_eV": -8.02, "lower_mark_eV": -8.2, "upper_mark_eV": -7.8}, "Sb 5s": {"electrons_per_atom": 1.8, "centre_eV": -10.06, "lower_mark_eV": -11.0, "upper_mark_eV": -5.9}, "Sb 5p": {"electrons_per_atom": 4.7, "centre_eV": -3.1, "lower_mark_eV": -5.5, "upper_mark_eV": -1.4}}, "states_at_the_fermi_level_per_eV_per_atom": 0.01, "mean_states_per_eV_per_atom_in_ranges_from_the_fermi_level": {"−1.5 to 0 eV": 0.18, "−0.3 to 0 eV": 0.021, "0 to 0.3 eV": 0.013, "0 to 1.5 eV": 0.31}, "shares_at_the_fermi_level_percent": {"Sb 5p": 52, "Cu 3d": 8, "Ca 3d": 6, "Sb 5s": 5, "Zn 3d": 1, "the rest": 27}, "states_at_the_fermi_level_per_eV_per_atom_of_its_element": {"Ca 3d": 0.003, "Cu 3d": 0.007, "Zn 3d": 0.0, "Sb 5s": 0.001, "Sb 5p": 0.013}}, "ground_state": {"method": "r²SCAN+rVV10", "program": "our DFT code", "energy_above_hull_meV_per_atom": 0, "magnetic_order": "none"}, "notes_on_the_results": {"notes": ["Within 1.5 eV of the Fermi level the density of states, per eV and atom and averaged over about 0.1 eV, is highest (0.72) at the lower end of that range. Within 1.5 eV of the Fermi level it is lowest (0.005) at +0.05 eV.", "The remaining notes are on the crystal's structure and ground state.", "The ground state's bands, in r²SCAN+rVV10, touch or overlap only slightly, and that functional can close a real gap."]}, "run_times": {"this_property": ["Our DFT code, r²SCAN+rVV10 single point with density of states, 2 runs (16 atoms, 243 k-points, 867-point k-mesh for the density of states): 42 to 54 s each on 16 vCPUs (Intel Xeon).", "Of these, the runs added for the analysis of the shells (methods run: r²SCAN+rVV10) used 11 vCPU-minutes.", "Of these, the runs added for the analysis of the Fermi level (methods run: r²SCAN+rVV10) used 14 vCPU-minutes.", "A calculation may also rest on runs that weren't added for it."]}}